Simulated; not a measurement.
{"formula": "CaLaFeTaO6", "space_group": "Pc", "property": "relaxed structure and formation energy", "method": {"name": "r²SCAN+U (U = 2.5 eV on Fe)", "program": "dft", "known_error": "On oxides and halides with a U in our tests, it missed measured formation enthalpies by 0.03 eV per atom and volumes by 1% on average. Its competing phases and elements may have used any of our builds. Put on one zero, their energies agreed within 0.13 meV per atom in nine of ten, but about one magnetic run in fifty ended in another state."}, "notes": ["A learned potential took the relaxation's first steps, and DFT finished it. No distortion of lower symmetry was looked for, except any that an order of spins or orbitals brings, so the crystal may be unstable against one.", "The values with spin–orbit coupling rest on a further run, with no atom moved and the spins started along c. All the others leave it out.", "The hull is built from a list of measured and predicted phases of these elements, in the same method. Most of those were relaxed by a learned potential and then loosely by DFT, which in a few left the potential's cell as it was.", "The energies of the metals with a U, and of O₂, F₂ and Cl₂, each have a shift that is fitted to measured formation enthalpies.", "A label such as O1 counts that element's sites, in the structure's order.", "Our list of phases has no other structure of this formula, so none was compared.", "Its gap is called direct or indirect in the zone of the magnetic cell, which is twice as large as the crystal's primitive cell and folds its bands.", "In our tests on oxides, the gap in r²SCAN with a U missed measured ones by 0.5 eV on average, and was about as often too wide as too narrow.", "r²SCAN+U can choose the wrong magnetic order, or give one to a crystal that really has none."], "caution": "Some of these results are doubtful; see the notes after them.", "structure": {"cell": {"a": 5.588, "b": 5.774, "c": 9.545, "beta": 125.11}, "sites": [["Ca", "2a", 0, 0.1927, 0], ["La", "2a", 0.469, 0.3012, 0.4962], ["Fe", "2a", 0.2345, 0.2504, 0.7487], ["Ta", "2a", 0.7323, 0.2462, 0.2466], ["O", "2a", 0.0659, 0.0559, 0.2953], ["O", "2a", 0.3962, 0.4349, 0.1995], ["O", "2a", 0.4934, 0.0354, 0.6987], ["O", "2a", 0.5884, 0.2763, 0.0026], ["O", "2a", 0.8873, 0.2175, 0.4938], ["O", "2a", 0.9688, 0.4657, 0.7997]], "relaxed_in": "r²SCAN+U (U = 2.5 eV on Fe)", "before_relaxation": {"source": "a calculated one from the Materials Project", "space_group": "Pc", "cell": {"a": 5.621, "b": 5.826, "c": 9.622, "beta": 124.91}, "sites": [["Ca", "2a", 0, 0.1933, 0], ["La", "2a", 0.4661, 0.3042, 0.4957], ["Fe", "2a", 0.233, 0.2495, 0.7482], ["Ta", "2a", 0.7317, 0.2458, 0.2466], ["O", "2a", 0.0689, 0.0578, 0.2975], ["O", "2a", 0.3947, 0.4353, 0.1988], ["O", "2a", 0.4917, 0.0368, 0.6954], ["O", "2a", 0.5907, 0.2798, 0.0035], ["O", "2a", 0.8793, 0.2153, 0.4926], ["O", "2a", 0.9697, 0.4661, 0.8013]]}}, "values": {"formation_energy_eV_per_atom": -3.162, "energy_above_hull_meV_per_atom": 0, "band_gap_eV": 2.51, "gap_is_direct": false, "least_direct_gap_eV": 2.58, "density_g_per_cm3": 6.75, "volume_Å3_per_atom": 12.6, "magnetic_order": "antiferromagnetic", "kind_of_order_is_decided_in_this_method": true, "net_moment_μB_per_formula_unit": 0.0, "formation_energy_with_spin_orbit_eV_per_atom": -3.161, "band_gap_with_spin_orbit_eV": 2.47, "dimensions_of_bonding": 3, "is_polar": true, "nearest_neighbours_Å": {"Ta–O": 1.98, "Fe–O": 2.07, "Ca–O": 2.36, "La–O": 2.4}, "neighbours": {"Ca": "8 O at 2.36 to 2.78 Å [1 more O at 3.31 Å]", "La": "8 O at 2.40 to 2.79 Å [1 more O at 3.27 Å]", "Fe": "6 O at 2.07 to 2.20 Å [FeO₆ octahedron, angles 87 to 93°]", "Ta": "6 O (2 at 1.98, 2 at 1.99 and 2 at 2.00 Å) [TaO₆ octahedron]", "O1 and O3": "1 Ta at 1.98 Å, 1 Fe at 2.16 to 2.17 Å, 1 La at 2.41 Å and 2 Ca at 2.62 to 2.78 Å", "O2 and O6": "1 Ta at 1.99 to 2.00 Å, 1 Fe at 2.20 Å, 1 Ca at 2.37 to 2.41 Å and 2 La at 2.67 to 2.79 Å", "O4 and O5": "1 Ta at 1.99 to 2.00 Å, 1 Fe at 2.07 Å (Ta–O–Fe 147 to 149°), 1 Ca at 2.36 to 2.44 Å and 1 La at 2.40 to 2.52 Å"}, "shortest_distances_of_other_pairs_Å": {"Ca–Fe": 3.21, "Ca–Ta": 3.22, "La–Fe": 3.23, "La–Ta": 3.27, "Ca–La": 3.89, "Fe–Ta": 3.89}, "lowest_mixture_of_other_formulas": [{"formula": "LaTaO4", "space_group": "P2_1/c", "share_of_atoms": 0.3, "formation_energy_eV_per_atom": -3.62, "structure_is_from": "the Materials Project"}, {"formula": "Ca4Ta2O9", "space_group": "P2_1/c", "share_of_atoms": 0.25, "formation_energy_eV_per_atom": -3.431, "structure_is_from": "the Materials Project"}, {"formula": "LaFeO3", "space_group": "Pnma", "share_of_atoms": 0.25, "formation_energy_eV_per_atom": -2.848, "structure_is_from": "the Materials Project"}, {"formula": "Ca2FeTaO6", "space_group": "P2_1/c", "share_of_atoms": 0.167, "formation_energy_eV_per_atom": -3.021, "structure_is_by_analogy": true}, {"formula": "Fe", "share_of_atoms": 0.033}], "energy_above_that_mixture_meV_per_atom": -3}, "notes_on_the_results": {"notes": ["Through its 8 O, Ca shares faces with 1 Fe and 1 Ta, edges with 4 La, 2 Fe and 2 Ta, and corners with 4 Ca, 2 La, 1 Fe and 1 Ta. Through its 8 O, La shares faces with 1 Fe and 1 Ta, edges with 4 Ca, 2 Fe and 2 Ta, and corners with 2 Ca, 4 La, 1 Fe and 1 Ta. Through its 6 O, Fe shares faces with 1 Ca and 1 La, edges with 2 Ca and 2 La, and corners with 1 Ca, 1 La and 6 Ta. Through its 6 O, Ta shares faces with 1 Ca and 1 La, edges with 2 Ca and 2 La, and corners with 1 Ca, 1 La and 6 Fe.", "The formation energy is relative to fcc Ca, double hcp La, Fe's fitted energy, bcc Ta and O₂'s fitted energy.", "The lowest calculated mixture of competing phases rests on the fitted energy of Fe, with which that metal's compounds are usually off by 0.1 eV for each of its atoms, and seldom by over 0.3. Alloys and other metal-rich compounds of Fe are left out in r²SCAN+U, and one of them might lower the mixture.", "Occupations of the d shells' natural orbitals, out of 1 for each spin, with U = 2.5 eV on Fe: Fe, majority 1.00 × 2, 0.99 × 3 and minority 0.97, 0.13, 0.09, 0.04, 0.03.", "The electrons with a U may settle in several states, and this is the lowest that a search found in this cell."]}, "run_times": {"relaxation_and_ground_state": ["The learned potential PET-OMat, first guess at the structure, which DFT may not use (20 atoms): 10 s on 4 vCPUs (AMD EPYC).", "r²SCAN+U single point, 9 runs: from 14 s (20 atoms, 36 k-points, light settings) to 83 s (20 atoms, 160 k-points, spin-polarised) on 4 vCPUs, summing to 6.7 min.", "r²SCAN+U single point, 14 runs (spin-polarised): from 11 s (20 atoms, 36 k-points) to 75 s (40 atoms, 80 k-points) on 16 vCPUs, summing to 7.7 min.", "r²SCAN+U search for the lowest filling of the orbitals, 2 runs (spin-polarised, light settings): 42 s (40 atoms, 9 k-points) and 2.6 min (20 atoms, 12 k-points) on 4 vCPUs.", "r²SCAN+U relaxation (20 atoms, 36 k-points, spin-polarised, 6 steps): 51 s on 4 vCPUs (AMD EPYC 9R45).", "r²SCAN+U single point with band energies, 2 runs (40 atoms, 80 k-points, spin-polarised): 83 s (bands at 62 k-points) and 2.8 min (bands at 49 k-points) on 16 vCPUs.", "r²SCAN+U single point with band energies (40 atoms, 80 k-points, bands at 10 k-points, spin-polarised): 5 s on one H100 GPU.", "r²SCAN+U single point with band energies (40 atoms, 12 k-points, bands at 14 k-points, spin-polarised): 65 s on 4 vCPUs (Intel Xeon 6975P-C).", "r²SCAN+U+SOC single point with band energies (40 atoms, 12 k-points, bands at 14 k-points): 11 min on 16 vCPUs (Intel Xeon).", "Together these used 6.9 vCPU-hours and 5 s of an H100."]}}